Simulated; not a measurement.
{"formula": "NaLiMgCl4", "space_group": "Imma", "property": "relaxed structure and formation energy", "method": {"name": "r²SCAN", "program": "dft", "known_error": "On oxides and halides in our tests, it missed measured formation enthalpies by 0.07 eV per atom and volumes by 1% on average. Its competing phases and elements may have used any of our builds. Put on one zero, their energies agreed within 0.13 meV per atom in nine of ten, but about one magnetic run in fifty ended in another state."}, "notes": ["A learned potential took the relaxation's first steps, and DFT finished it. No distortion of lower symmetry was looked for, except any that an order of spins or orbitals brings, so the crystal may be unstable against one.", "The hull is built from a list of measured and predicted phases of these elements, in the same method. Most of those were relaxed by a learned potential and then loosely by DFT, which in a few left the potential's cell as it was.", "A label such as Cl1 counts that element's sites, in the structure's order.", "The formation energy is relative to bcc Na, bcc Li, hcp Mg and Cl₂ molecules.", "Our list of phases has no other structure of this formula, so none was compared.", "The gap of a halide in r²SCAN is typically 25 to 35% too narrow, by our tests."], "structure": {"cell": {"a": 7.55, "b": 7.548, "c": 10.848}, "sites": [["Na", "4c", 0.25, 0.25, 0.25], ["Li", "4e", 0, 0.25, 0.64], ["Mg", "4a", 0, 0, 0], ["Cl", "8h", 0, 0.0023, 0.7721], ["Cl", "8i", 0.231, 0.25, 0.9971]], "relaxed_in": "r²SCAN", "before_relaxation": {"source": "a calculated one from the Alexandria database", "space_group": "Imma", "cell": {"a": 7.591, "b": 7.662, "c": 11.006}, "sites": [["Na", "4c", 0.25, 0.25, 0.25], ["Li", "4e", 0, 0.25, 0.6413], ["Mg", "4a", 0, 0, 0], ["Cl", "8h", 0, 0.0029, 0.7738], ["Cl", "8i", 0.2309, 0.25, 0.9972]]}}, "values": {"formation_energy_eV_per_atom": -2.104, "energy_above_hull_meV_per_atom": 19, "cohesive_energy_eV_per_atom": 3.47, "band_gap_eV": 5.93, "gap_is_direct": false, "least_direct_gap_eV": 5.95, "density_g_per_cm3": 2.11, "volume_Å3_per_atom": 22.08, "magnetic_order": "none", "dimensions_of_bonding": 3, "is_polar": false, "nearest_neighbours_Å": {"Li–Cl": 2.36, "Mg–Cl": 2.47, "Na–Cl": 2.69}, "neighbours": {"Na": "6 Cl (4 at 2.69 and 2 at 2.75 Å) [NaCl₆ octahedron, angles 83 to 97°]", "Li": "4 Cl (2 at 2.36 and 2 at 2.52 Å) [LiCl₄ tetrahedron, angles 105 to 111°]", "Mg": "6 Cl (2 at 2.47 and 4 at 2.57 Å) [MgCl₆ octahedron, angles 85 to 95°]", "Cl1": "1 Li at 2.36 Å, 1 Mg at 2.47 Å and 2 Na at 2.69 Å", "Cl2": "1 Li at 2.52 Å, 2 Mg at 2.57 Å and 1 Na at 2.75 Å"}, "shortest_distances_of_other_pairs_Å": {"Mg–Mg": 3.77, "Na–Na": 3.78, "Na–Mg": 3.81}, "lowest_mixture_of_other_formulas": [{"formula": "Li2MgCl4", "space_group": "Imma", "share_of_atoms": 0.5, "formation_energy_eV_per_atom": -2.116, "structure_is_from": "the Materials Project"}, {"formula": "Na6MgCl8", "space_group": "Fm-3m", "share_of_atoms": 0.357, "formation_energy_eV_per_atom": -2.116, "structure_is_from": "the Materials Project"}, {"formula": "MgCl2", "space_group": "R-3m", "share_of_atoms": 0.143, "formation_energy_eV_per_atom": -2.164, "structure_is_from": "the Materials Project"}], "energy_above_that_mixture_meV_per_atom": 19}, "notes_on_the_results": {"notes": ["Through its 6 Cl, Na shares edges with 2 Na and 4 Mg, and corners with 6 Li. Through its 4 Cl, Li shares corners with 6 Na and 6 Mg. Through its 6 Cl, Mg shares edges with 4 Na and 2 Mg, and corners with 6 Li.", "No moments survive from a start with parallel spins.", "The band gap is indirect, from a point near k = (0, 0.39, 0) to Γ. The least direct gap lies at Γ. Here k is in the reciprocal axes of the conventional cell."]}, "run_times": {"relaxation_and_ground_state": ["The learned potential PET-MAD, first guess at the structure, which DFT may not use (14 atoms): 20 s on 4 vCPUs (AMD EPYC).", "r²SCAN single point, 2 runs (14 atoms): 12 s (3×3×3 k-mesh, spin-polarised) and 14 s (5×5×5 k-mesh) on 4 vCPUs (Intel Xeon).", "r²SCAN relaxation (14 atoms, 3×3×3 k-mesh, 3 steps): 10 s on 4 vCPUs (Intel Xeon).", "r²SCAN single point with band energies (14 atoms, 3×3×3 k-mesh, bands at 63 k-points): 4 s on 16 vCPUs (AMD EPYC).", "r²SCAN single point with band energies (14 atoms, 3×3×3 k-mesh, bands at 12 k-points): 10 s on 4 vCPUs (Intel Xeon).", "Together these used 5.5 vCPU-minutes."]}}